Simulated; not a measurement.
{"title": "Dissociative adsorption, on bare monoclinic ZrO₂(-111): MgCp₂ dissociates at its bond to Cp", "sort": "dissociative adsorption", "process": "Steps of this sort occur in chemical vapour and atomic layer deposition. These molecules and this surface are one of many combinations that were calculated for comparison, and need not be a working process.", "equation": "MgCp₂ → Mg(C₅H₅)* + C₅H₅*", "notation": "A star marks what is bound to the surface. Cp is cyclopentadienyl.", "surface": "bare monoclinic ZrO₂(-111)", "molecules": ["MgCp₂, bis(cyclopentadienyl)magnesium"], "series": [{"series": "on several surfaces: MgCp₂ dissociates at its bond to Cp", "what_changes": "the surface", "here": "bare monoclinic ZrO₂(-111)"}], "method": {"slab": "The slab was cut from the bulk crystal, with 3 trilayers, of which the lowest is held. Its back is bare and relaxed. The cell has r²SCAN+rVV10's own lattice constants. For this record DFT relaxed all but the 36 held atoms of the slab's 108 (Zr₃₆O₇₂), in a periodic cell of 11.97 by 12.18 Å at 114° (1.33 nm²) that is 27.5 Å high. Any DFT that went into making the slab beforehand, as for its lattice constants, was done in our DFT code, another plane-wave PAW code.", "dft": "Plane-wave PAW DFT in VASP 6.6.1, with a cutoff of 500 eV, the Γ point alone, Gaussian smearing of 0.01 eV and a dipole correction. Each gas is one molecule in a box, at the same cutoff. The PAW datasets are VASP's C_GW_new, H_GW, Mg, O_GW_new and Zr_sv_GW, whose projectors are applied in real space on slabs. Structures were converged on r²SCAN+rVV10's own forces, to 0.03 eV/Å unless a doubt says otherwise, by our optimiser, in which a learned potential only chooses the next point. Each energy is then a single point from a fresh start, with its total moment held at a whole number. Where a closed shell on a slab had orbitals that polarise easily, or a narrow gap, a start with opposed moments was tried too, and a triplet if that won, if the gap was narrow or, in r²SCAN+rVV10, if one atom had filled and empty levels close together. A molecule with a small gap was tried at other total moments. Other methods began from r²SCAN+rVV10's moments, and on a slab kept an open shell's total. The lowest state is given, and that search can miss a lower one. The values in HSE06-D3(BJ), rev-vdW-DF2 and RPBE are such single points on r²SCAN+rVV10's structures, and not those methods' own minima or saddles. RPBE has no dispersion term, so can put a state that dispersion binds, as it does a large adsorbed molecule, far too high. Short launches in RPBE start each run, seed its spins, and print the charges of r²SCAN+rVV10's orbitals, which they then hold still. Their energies and forces, of which VASP can warn, aren't used.", "search": "Paths were searched with the potential PET-MAD (PET-MAD-S 1.6, learned from r²SCAN without spin), with D3(BJ) added. From 16 choices of reacting atoms it relaxed 223 poses with the bonds half made, tried to climb from 37 of them to saddles, and drove the bonds from 52 other starts, and found 19 paths, repeats included. The choices were of these sorts: with the molecule's Mg brought to an O atom bonded to two Zr, and its C to a Zr atom bonded to six O, across the bond between those; with the molecule's Mg brought to an O atom bonded to two Zr, and its C to a Zr atom bonded to six O; with the molecule's Mg brought to an O atom bonded to three Zr, and its C to a Zr atom bonded to six O, across the bond between those; with the molecule's Mg brought to an O atom bonded to three Zr, and its C to a Zr atom bonded to six O; with the molecule's Mg brought to an O atom bonded to four Zr, and its C to a Zr atom bonded to six O; with the molecule's Mg brought to an O atom bonded to four Zr, and its C to a Zr atom bonded to six O, across the bond between those. A second learned potential made 174 further searches for saddles and relaxed 200 poses of the adsorbed gas. The path that is given began as the second potential's proposal. 4 of the lowest paths were then tried in DFT. The record gives one that runs downhill from the gas if there is one, and otherwise the lowest, preferring those without side reactions. A lower path, or another reaction altogether, may exist. Any barrier between the gas and the path's start wasn't searched for in DFT."}, "known_errors": ["This sort of step missed our check against measurements. Against 2 measured activation energies of water's and methanol's sticking on Si(001), with zero-point terms added, r²SCAN+rVV10 was off by 0.45 eV on average (123% of their mean size), and too low in each. On the same structures the error was 0.27 eV (74%) in HSE06-D3(BJ), 0.33 eV (92%) in rev-vdW-DF2, 0.15 eV (40%) in RPBE. An apparent activation energy of sticking is only a rough measure of the saddle's energy from the gas. No precursor was checked. These checks, and any counts of repeated searches, are from calculations in our DFT code, another code. On our DFT code's structures for 81 cases, VASP's barriers and energies differed from that code's by a mean 0.016 eV in r²SCAN+rVV10 (1.4% of their mean size), by 0.009 eV or less in HSE06-D3(BJ) and RPBE (under 1%), and by 0.031 eV in rev-vdW-DF2 (3%). In the 38 quickest of 64 cases that were repeated whole, r²SCAN+rVV10's values differed by a median 0.013 eV (1%). But three of those searches ended with another path or site, and had values up to fourfold, or 1.5 eV, apart.", "In 97 random steps of this kind, searched with one potential, a second search with twice the tries found a path more than 0.1 eV lower, or one with no barrier, in 16, where barriers averaged 0.9 eV. Three slower ones hadn't ended, and neither search can find a mechanism that wasn't among its routes.", "In our DFT code, a finer k-mesh moved barriers and reaction energies by under 0.01 eV on average (under 1%), and by 0.17 eV at most.", "Energies are electronic ones, extrapolated to no smearing, with no zero-point, thermal or entropy terms and no spin–orbit coupling. They hold for this slab and coverage, and the slab's size wasn't varied for this case."], "doubts": ["Some of these results are doubtful; see the notes after them."], "reacting_bonds": {"site_and_mechanism": "with the molecule's Mg brought to an O atom bonded to two Zr, and its C to a Zr atom bonded to six O, across the bond between those", "bonds_to_form": ["Mg109–O107", "C110–Zr97"], "bonds_to_break": ["Mg109–C110", "Mg109–C111", "Mg109–C112", "Mg109–C113", "Mg109–C114"], "bonds_free_to_break_or_stay": ["O107–Zr97"]}, "outcome": "No saddle was found, and the barrier is unknown. The atoms were dragged into the product's bonding, and fell out of it when they were let go.", "values": [{"quantity": "barrier", "definition": "No saddle was found, in r²SCAN+rVV10. The other methods didn't test that.", "eV": null}, {"quantity": "adsorption energy", "definition": "The energy of the path's start less that of the reactants apart. It's negative where the gas binds, before it reacts. In that state a ligand has slipped on its centre (Mg109–C120, Mg109–C123 and Mg109–C124 parted). Only places near the reacting sites were searched.", "eV": {"r²SCAN+rVV10": -2.0, "HSE06-D3(BJ)": -2.26, "rev-vdW-DF2": -1.71, "RPBE": 0.35}, "agreement": "The slab's 3 methods with dispersion agree on the sign, and span 0.55 eV, or 27% of r²SCAN+rVV10's value. RPBE, without dispersion, has the opposite sign to r²SCAN+rVV10."}, {"quantity": "reaction energy to the lowest product found", "definition": "The same equation's energy, to the lowest product of a separate search over sites and conformers, which a learned potential proposed and DFT relaxed. No path to that product was calculated. This case's series take this value. Its route or site, before it relaxed: with the molecule's Mg brought to an O atom bonded to three Zr, and its C to a Zr atom bonded to six O, across the bond between those. In it Zr98 is bonded to O108, O74, O101, O95, O77, C120 and O104; O104 is bonded to Mg109, Zr92, Zr83 and Zr98; Mg109 is bonded to O107, O104, C114, C110, C113, C111 and C112; C120 is bonded to H125, C121, C124 and Zr98; C121 is bonded to H126, C122 and C120; C122 is bonded to H127, C121 and C123; C123 is bonded to H128, C124, C122 and Zr88; C124 is bonded to H129, C123, C120 and Zr88.", "eV": {"r²SCAN+rVV10": -2.14, "HSE06-D3(BJ)": -2.45, "rev-vdW-DF2": -1.93, "RPBE": -0.05}, "agreement": "The slab's 3 methods with dispersion agree on the sign, and span 0.52 eV, or 24% of r²SCAN+rVV10's value. RPBE, without dispersion, has the same sign as r²SCAN+rVV10."}], "notes": ["HSE06-D3(BJ)'s exact exchange is on VASP's coarser grid (PRECFOCK = Fast). "], "states": {"about": "All of these are r²SCAN+rVV10's, unless a key names another method. An atom's number is its place in the cell, and a bonded neighbour is any atom within about 1.3 times the sum of the covalent radii, which at a saddle can be a mere contact. Energies count from the surface before the step, with any arriving gas far away. A slab's gap and edges are those of the whole thin slab at its k-points, surface states and underside included, so they aren't the material's own. Where a molecule has no bound empty level, its LUMO is a state of its box. The dipole is the whole cell's, and is positive where its positive end is on top. Bader's charges are from VASP's smooth valence density, in basins that critic2 found, and in tests lay up to 0.23 e from those of our DFT code (about 6% of Si's, and 10% of H's). Bader's charges are left out where their basins were doubtful, and on a slab with covalent bonds between like atoms, where their signs can mislead. Hirshfeld's are on another scale, and are usually several times smaller. ", "in_order": [{"state": "the surface before the step", "is": "a minimum", "lengths_Å": {"O107–Zr97": 1.98}, "bonded_neighbours_Å": {"Zr97": "O107 1.98, O73 2.00, O94 2.13, O76 2.26, O103 2.27, O100 2.28", "O107": "Zr97 1.98, Zr83 1.98"}, "bader_charges_e": {"Zr97": 2.64, "O107": -1.21}, "hirshfeld_charges_e": {"O107": -0.5}, "gap_eV": {"r²SCAN+rVV10": 4.16, "HSE06-D3(BJ)": 5.25}, "band_edges_from_the_vacuum_eV": {"r²SCAN+rVV10": {"highest_filled": -6.88, "lowest_empty": -2.72}, "HSE06-D3(BJ)": {"highest_filled": -7.57, "lowest_empty": -2.32}}, "dipole_e_Å": 0.0}, {"state": "the arriving gas", "is": "a molecule of MgC₁₀H₁₀", "lengths_Å": {"Mg109–C110": 2.32, "Mg109–C111": 2.32, "Mg109–C112": 2.32, "Mg109–C113": 2.32, "Mg109–C114": 2.32}, "bonded_neighbours_Å": {"Mg109": "10 C at 2.32 to 2.32", "C110": "H115 1.08, C111 1.42, C114 1.42, Mg109 2.32", "C111": "H116 1.08, C112 1.42, C110 1.42, Mg109 2.32", "C112": "H117 1.08, C111 1.42, C113 1.42, Mg109 2.32", "C113": "H118 1.08, C112 1.42, C114 1.42, Mg109 2.32", "C114": "H119 1.08, C110 1.42, C113 1.42, Mg109 2.32"}, "hirshfeld_charges_e": {"Mg109": 0.47, "C110": -0.1, "C111": -0.1, "C112": -0.1, "C113": -0.1, "C114": -0.1}, "homo_lumo_gap_eV": {"r²SCAN+rVV10": 5.28, "HSE06-D3(BJ)": 5.42}}, {"state": "the path's start", "is": "a minimum", "energy_eV": -2.0, "lengths_Å": {"Mg109–O107": 1.99, "C110–Zr97": 2.98, "Mg109–C110": 2.53, "Mg109–C111": 2.38, "Mg109–C112": 2.37, "Mg109–C113": 2.51, "Mg109–C114": 2.62, "O107–Zr97": 2.06}, "bonded_neighbours_Å": {"Zr97": "O73 2.02, O94 2.04, O107 2.06, O76 2.18, O103 2.21, O100 2.49", "O107": "Mg109 1.99, Zr83 2.05, Zr97 2.06", "Mg109": "O107 1.99, O100 2.08, C122 2.37, C112 2.37, C111 2.38, C113 2.51, C110 2.53, C121 2.54, C114 2.62", "C110": "H115 1.08, C111 1.42, C114 1.42, Mg109 2.53", "C111": "H116 1.08, C112 1.41, C110 1.42, Mg109 2.38", "C112": "H117 1.08, C111 1.41, C113 1.42, Mg109 2.37", "C113": "H118 1.08, C114 1.41, C112 1.42, Mg109 2.51", "C114": "H119 1.09, C113 1.41, C110 1.42, Mg109 2.62"}, "hirshfeld_charges_e": {"O107": -0.47, "Mg109": 0.39, "C110": -0.1, "C111": -0.09, "C112": -0.08, "C113": -0.09, "C114": -0.08}, "gap_eV": {"r²SCAN+rVV10": 2.94, "HSE06-D3(BJ)": 3.7}, "dipole_e_Å": -0.04, "other_bonds_since_the_reactants": "Zr88–C124 and O100–Mg109 formed, and Mg109–C120, Mg109–C123 and Mg109–C124 parted"}, {"state": "the path's end", "is": "no minimum, but the point to which the atoms were dragged", "energy_eV": -2.36, "lengths_Å": {"Mg109–O107": 1.91, "C110–Zr97": 2.74, "Mg109–C110": 3.34, "Mg109–C111": 2.77, "Mg109–C112": 3.35, "Mg109–C113": 4.15, "Mg109–C114": 4.16, "O107–Zr97": 2.1}, "other_bonds_since_the_reactants": "O86–Mg109, Zr88–C124, Zr90–C113 and O100–Mg109 formed, and Mg109–C120, Mg109–C123 and Mg109–C124 parted"}]}, "structures": {"about": "Positions in Å of the reacting groups and the atoms that hold them, with the vacuum along +z. The slab is periodic in its plane, so two bonded atoms may be printed a cell apart. The minima and saddles are r²SCAN+rVV10's.", "the path's start": "O73 0.44 10.23 12.33; O76 -2.36 11.00 12.72; Zr83 2.10 9.20 13.36; Zr88 2.01 5.77 13.49; O94 0.81 12.65 13.91; Zr97 -0.52 11.10 13.88; O100 -1.67 8.95 14.40; O103 -1.66 12.94 14.28; O107 0.92 9.98 14.84; Mg109 -0.41 9.13 16.06; C110 -0.89 11.49 16.81; C111 -0.21 10.74 17.80; C112 -1.09 9.73 18.25; C113 -2.31 9.84 17.53; C114 -2.20 10.95 16.66; H115 -0.53 12.41 16.36; H116 0.79 10.93 18.16; H117 -0.88 9.01 19.03; H118 -3.19 9.22 17.66; H119 -3.00 11.37 16.06; C120 2.32 6.72 16.42; C121 1.39 7.60 16.98; C122 0.10 6.97 16.90; C123 0.28 5.70 16.33; C124 1.64 5.53 16.02; H125 3.40 6.87 16.42; H126 1.63 8.55 17.43; H127 -0.80 7.27 17.43; H128 -0.49 4.94 16.27; H129 2.09 4.56 15.82"}, "notes_on_the_results": {"doubts": ["Off the path, the search met a minimum at -2.50 eV in r²SCAN+rVV10, in which bonds have already changed (Mg109–C110, Mg109–C111, Mg109–C113 and Mg109–C114 parted). So there may be an easier way, and no value counts from it.", "The path starts where Mg109–C120, Mg109–C123 and Mg109–C124 parted already. No path up to there was converged, so a higher saddle may come first."]}, "run_times": ["search for the step's paths with the learned potential PET-MAD and D3(BJ) (129 atoms): 11,943 s on 16 vCPUs (Intel Xeon).", "first guesses at the step's saddles with the learned potential PET-MAD and D3(BJ) (129 atoms): 559 s on 16 vCPUs (AMD EPYC).", "searches for saddles and their ends with a learned potential, and not DFT, 3 runs (129 atoms): 30 to 851 s each on one shared H100.", "turning groups about their bonds, with no energies: 3 s on 4 vCPUs (AMD EPYC).", "relaxations with a learned potential, and not DFT, 2 runs (129 atoms): 45 to 75 s each on one shared H100.", "checks of the proposed structures with the learned potential PET-MAD and D3(BJ), 2 runs (129 atoms): 38 to 255 s each on 8 vCPUs (Intel Xeon).", "r²SCAN+rVV10 relaxation in VASP, with the learned potential PET-MAD choosing the steps, 8 runs (108 to 129 atoms): 532 to 1,866 s each on 32 vCPUs (AMD EPYC, Intel Xeon).", "r²SCAN+rVV10 single point in VASP, after a rough start in RPBE, 10 runs (108 to 129 atoms): 346 to 565 s each on 32 vCPUs (AMD EPYC, Intel Xeon).", "r²SCAN+rVV10 relaxation of a molecule in VASP, with the learned potential PET-MAD choosing the steps, 2 runs (21 atoms): 1,641 to 1,974 s each on 8 vCPUs (AMD EPYC).", "r²SCAN+rVV10 single point of a molecule in VASP, after a rough start in RPBE (21 atoms): 213 s on 8 vCPUs (AMD EPYC).", "r²SCAN+rVV10 search for saddles and their ends in VASP, with the learned potential PET-MAD choosing the steps, 3 runs (129 atoms): 15,930 to 87,283 s each on 32 vCPUs (AMD EPYC, Intel Xeon).", "search for the lowest product with the learned potential PET-MAD and D3(BJ) (129 atoms): 524 s on 16 vCPUs (Intel Xeon).", "rev-vdW-DF2 single point in VASP, after a rough start in RPBE, 4 runs (108 to 129 atoms): 338 to 500 s each on 16 vCPUs (AMD EPYC, Intel Xeon).", "RPBE single point in VASP, after a rough start in RPBE, 4 runs (108 to 129 atoms): 245 to 542 s each on 16 vCPUs (AMD EPYC).", "HSE06-D3(BJ) single point in VASP, after a rough start in RPBE, 4 runs (108 to 129 atoms): 1,000 to 1,258 s each on 32 vCPUs (AMD EPYC, Intel Xeon).", "rev-vdW-DF2 single point of a molecule in VASP, after a rough start in RPBE (21 atoms): 155 s on 8 vCPUs (Intel Xeon).", "RPBE single point of a molecule in VASP, after a rough start in RPBE (21 atoms): 50 s on 8 vCPUs (AMD EPYC).", "HSE06-D3(BJ) single point of a molecule in VASP, after a rough start in RPBE (21 atoms): 111 s on 8 vCPUs (Intel Xeon).", "r²SCAN+rVV10 force constants by finite differences in VASP, 3 runs (108 to 129 atoms): 5,940 to 15,048 s each on 32 vCPUs (AMD EPYC).", "r²SCAN+rVV10 force constants by finite differences in VASP (21 atoms): 4,943 s on 8 vCPUs (AMD EPYC)."]}